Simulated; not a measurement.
{"formula": "TiVNi", "space_group": "P4/nmm", "property": "relaxed structure and formation energy", "method": {"name": "r²SCAN", "program": "dft", "known_error": "On magnetic metals in our tests, it missed measured formation enthalpies by 0.08 eV per atom and volumes by 2% on average. Its competing phases and elements may have used any of our builds. Put on one zero, their energies agreed within 0.13 meV per atom in nine of ten, but about one magnetic run in fifty ended in another state."}, "notes": ["A learned potential took the relaxation's first steps, and DFT finished it. No distortion of lower symmetry was looked for, except any that an order of spins or orbitals brings, so the crystal may be unstable against one.", "The hull is built from a list of measured and predicted phases of these elements, in the same method. Most of those were relaxed by a learned potential and then loosely by DFT, which in a few left the potential's cell as it was.", "In our tests the cohesive energies of 22 transition metals missed by 0.4 eV per atom on average, and a compound carries its elements' errors in proportion.", "The states at the Fermi level are averaged over about 0.1 eV.", "The formation energy is relative to ω-Ti (lower in r²SCAN than its usual form), bcc V and ferromagnetic fcc Ni.", "Our list of phases has no other structure of this formula, so none was compared."], "caution": "Some of these results are doubtful; see the notes after them.", "structure": {"origin_choice": 2, "cell": {"a": 3.092, "c": 8.417}, "sites": [["Ti", "2c", 0.25, 0.25, 0.227], ["V", "2c", 0.25, 0.25, 0.5708], ["Ni", "2c", 0.25, 0.25, 0.9162]], "relaxed_in": "r²SCAN", "before_relaxation": {"source": "a calculated one from the Alexandria database", "space_group": "P4/nmm", "origin_choice": 2, "cell": {"a": 3.102, "c": 8.48}, "sites": [["Ti", "2c", 0.25, 0.25, 0.2292], ["V", "2c", 0.25, 0.25, 0.5702], ["Ni", "2c", 0.25, 0.25, 0.9157]]}}, "values": {"formation_energy_eV_per_atom": -0.209, "energy_above_hull_meV_per_atom": 57, "cohesive_energy_eV_per_atom": 4.88, "band_gap_eV": 0.0, "states_at_fermi_level_per_eV_per_atom": 0.83, "unenhanced_sommerfeld_coefficient_mJ_per_K2_per_mol_of_atoms": 1.97, "density_g_per_cm3": 6.5, "volume_Å3_per_atom": 13.41, "magnetic_order": "antiferromagnetic", "kind_of_order_is_decided_in_this_method": true, "net_moment_μB_per_formula_unit": 0.0, "dimensions_of_bonding": 3, "is_polar": false, "nearest_neighbours_Å": {"V–V": 2.49, "Ti–Ni": 2.5}, "neighbours": {"Ti": "5 Ni (4 at 2.50 and 1 at 2.62 Å), 5 V (4 at 2.77 and 1 at 2.89 Å) and 4 Ti at 3.09 Å", "V": "8 V (4 at 2.49 and 4 at 3.09 Å), 5 Ti (4 at 2.77 and 1 at 2.89 Å) and 1 Ni at 2.91 Å", "Ni": "5 Ti (4 at 2.50 and 1 at 2.62 Å), 4 Ni at 2.60 Å and 1 V at 2.91 Å"}, "lowest_mixture_of_other_formulas": [{"formula": "TiNi", "space_group": "Cmcm", "share_of_atoms": 0.667, "formation_energy_eV_per_atom": -0.4, "structure_is_from": "the Materials Project"}, {"formula": "V", "share_of_atoms": 0.333}], "energy_above_that_mixture_meV_per_atom": 57}, "notes_on_the_results": {"notes": ["Only some starts reach its moments, and DFT often gives such a metal moments that the real one lacks, so this one's may not be real."]}, "run_times": {"relaxation_and_ground_state": ["The learned potential PET-OMat, first guess at the structure, which DFT may not use (6 atoms): 7 s on 4 vCPUs (AMD EPYC).", "r²SCAN single point, 18 runs: from 6 s (6 atoms, 384 k-points, light settings) to 27 s (12 atoms, 192 k-points, spin-polarised, light settings) on 4 vCPUs (AMD EPYC), summing to 3.9 min.", "r²SCAN single point, 2 runs (12 atoms, spin-polarised): 14 s (192 k-points, light settings) and 17 s (512 k-points) on 16 vCPUs (AMD EPYC).", "r²SCAN relaxation, 2 runs (6 atoms, 432 k-points): 11 s (5 steps) and 14 s (6 steps) on 4 vCPUs (AMD EPYC).", "r²SCAN relaxation (12 atoms, 216 k-points, spin-polarised, 7 steps): 22 s on 16 vCPUs (AMD EPYC).", "r²SCAN single point with band energies (12 atoms, 512 k-points, bands at 250 k-points, spin-polarised): 37 s on 16 vCPUs (AMD EPYC).", "Together these used 42 vCPU-minutes."]}}